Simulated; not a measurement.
{"formula": "RbCrCl3", "space_group": "C2/c", "property": "dielectric response", "method": {"name": "r²SCAN+U+rVV10 (U = 1 eV on Cr) finite displacements for the vibrations and the Born charges, by forces and Berry phases, and HSE06 perturbation theory for the electronic permittivity, at 0 K, in its magnetic order", "program": "dft", "known_error": "In our tests of this method on magnetic insulators in which HSE06 gave a value, most of them with a U, the electronic permittivity was typically 5% from the measured one (12 crystals, whose mean errors reached 10%), and the static one typically 7% (15, many measured at room temperature, whose mean errors reached 21%)."}, "notes": ["Perturbation theory here doesn't take r²SCAN with spin, so the electronic permittivity is HSE06's, on the same structure.", "The indices and the reflectance, at normal incidence, hold well below the gap and above the vibrations, and the polarisability is by Clausius and Mossotti's relation. A single permittivity is a mean over directions, and the single index and the reflectance follow from the mean electronic permittivity. The principal indices are listed lowest first, and the birefringence is their spread.", "Tensors have x along a and y in the plane of a and b, and a Born tensor is that of the atom at its site's listed position, with a row for each direction of the field. An element's sites are numbered in the structure's order.", "The listed frequencies are harmonic, at Γ and transverse, with each degenerate set given once. Stability away from Γ wasn't calculated.", "The remaining notes are on the crystal's structure and ground state.", "In our tests on five chlorides and bromides, the gap in r²SCAN with a U was up to 1.5 eV too narrow.", "r²SCAN+U+rVV10 can choose the wrong magnetic order, or give one to a crystal that really has none."], "structure": {"cell": {"a": 12.089, "b": 6.941, "c": 12.392, "beta": 93.18}, "sites": [["Rb", "8f", 0.166, 0.4816, 0.3712], ["Cr", "4a", 0, 0, 0], ["Cr", "4e", 0, 0.9653, 0.25], ["Cl", "8f", 0.0789, 0.2137, 0.1399], ["Cl", "8f", 0.0842, 0.2738, 0.6428], ["Cl", "8f", 0.1674, 0.0145, 0.9073]], "relaxed_in": "r²SCAN+U+rVV10 (U = 1 eV on Cr)", "starting_structure": "a calculated one from the Materials Project"}, "values": {"static_permittivity": 6.69, "electronic_permittivity": 2.87, "ionic_permittivity": 3.82, "refractive_index": 1.69, "principal_refractive_indices": [1.663, 1.67, 1.747], "birefringence": 0.084, "reflectance_below_the_gap": 0.066, "electronic_polarisability_Å3_per_formula_unit": 11.9, "static_permittivity_tensor": [[6.42, 0, -0.63], [0, 5.91, 0], [-0.63, 0, 7.73]], "electronic_permittivity_tensor": [[2.79, 0, -0.04], [0, 2.77, 0], [-0.04, 0, 3.05]], "born_charges_e": [{"site": "Rb", "mean": 1.3, "tensor": [[1.34, 0, 0.09], [0, 1.34, -0.02], [0.06, -0.01, 1.22]]}, {"site": "Cr1", "mean": 1.8, "tensor": [[1.7, 0.04, -0.14], [0.02, 1.32, 0.01], [-0.08, 0, 2.38]]}, {"site": "Cr2", "mean": 1.78, "tensor": [[1.42, 0, -0.19], [0, 1.6, 0], [-0.12, 0, 2.32]]}, {"site": "Cl1", "mean": -0.95, "tensor": [[-0.69, -0.22, -0.03], [-0.24, -0.97, -0.02], [-0.05, 0.02, -1.19]]}, {"site": "Cl2", "mean": -1.07, "tensor": [[-0.87, -0.28, 0.07], [-0.27, -1.14, 0.02], [0.03, 0.05, -1.2]]}, {"site": "Cl3", "mean": -1.07, "tensor": [[-1.34, 0, 0.03], [0.01, -0.69, 0.06], [0.05, 0.07, -1.19]]}], "infrared_active_frequencies_cm-1": [35, 43, 50, 60, 65, 73, 77, 82, 84, 86, 113, 116, 124, 125, 140, 145, 154, 155, 162, 170, 179, 184, 193, 254, 271, 287, 312, 312, 326, 328], "permittivity_that_each_adds": [0.0, 0.4, 0.75, 0.06, 0.01, 0.67, 0.01, 0.01, 0.05, 0.47, 0.0, 0.19, 0.03, 0.24, 0.03, 0.03, 0.03, 0.23, 0.04, 0.06, 0.0, 0.03, 0.05, 0.0, 0.19, 0.01, 0.15, 0.1, 0.0, 0.01], "other_optical_frequencies_cm-1": [33, 35, 45, 53, 60, 69, 70, 72, 75, 86, 99, 114, 120, 124, 130, 143, 146, 163, 166, 198, 209, 213, 238, 258, 274, 302, 321], "highest_polar_longitudinal_frequency_cm-1": 341}, "ground_state": {"method": "r²SCAN+U+rVV10", "program": "dft", "energy_above_hull_meV_per_atom": 0, "magnetic_order": "ferrimagnetic"}, "notes_on_the_results": {"notes": ["Of the 3.82 that the ions add to the mean permittivity, 0.75 comes from the vibration at 50 cm⁻¹ (kinetic energy 51% Rb, 31% Cl and 18% Cr), 0.67 from that at 73 cm⁻¹ (57% Rb, 31% Cl and 13% Cr) and 0.47 from that at 86 cm⁻¹ (63% Rb, 22% Cl and 15% Cr). The lowest vibration that adds 0.1 or more is at 43 cm⁻¹ (51% Rb, 35% Cl and 13% Cr), and adds 0.40. The polar vibrations' mean frequency, weighted by what each adds and taken over inverse squares, is 70 cm⁻¹.", "The lowest optical vibration's kinetic energy is 73% Rb and 19% Cl, and the highest one's 53% Cr and 47% Cl.", "The structure's symmetry forbids piezoelectricity.", "For comparison, the crystal was relaxed again and calculated wholly in PBEsol, with a U of 2.8 eV on Cr, without dispersion forces. Its volume there is 2.2% larger. Its gap on the k-mesh is then 1.80 eV. That gives a mean electronic permittivity of 3.07 and a static one of 8.11, with the lowest vibration at 29 cm⁻¹. That relaxation, and any run in PBEsol with phonons or Berry phases, count in this record's times, but not in its values.", "The remaining notes are on the crystal's structure and ground state.", "Its opposed Cr moments are equal, as in an antiferromagnet, and it counts as ferrimagnetic only because no symmetry relates their sites."]}, "run_times": {"this_property": ["r²SCAN+U+rVV10 finite-difference Γ-point phonons with their ground state (20 atoms, 36 k-points, spin-polarised): 9.3 min on 16 vCPUs (AMD EPYC).", "r²SCAN+U+rVV10 single point with Berry-phase polarisation, 31 runs (20 atoms, 75 k-points, spin-polarised): 21 s to 1.7 min each on 16 vCPUs, summing to 35 min.", "HSE06 single point (20 atoms, 9 k-points, spin-polarised): 3.3 min on 16 vCPUs (Intel Xeon).", "HSE06 DFPT permittivity and Born charges with their ground state (20 atoms, 9 k-points, further k-points of its own for the field's response, spin-polarised): 6.6 min on 32 vCPUs (Intel Xeon).", "PBEsol+U single point, 4 runs (20 atoms, spin-polarised): from 14 s (15 k-points, light settings) to 26 s (24 k-points) on 4 vCPUs (Intel Xeon), summing to 79 s.", "PBEsol+U single point (20 atoms, 81 k-points, spin-polarised): 34 s on 16 vCPUs (Intel Xeon).", "PBEsol+U search for the lowest filling of the orbitals, 2 runs (20 atoms, 9 k-points, spin-polarised, light settings): 16 to 27 s each on 4 vCPUs (Intel Xeon).", "PBEsol+U relaxation (20 atoms, 24 k-points, spin-polarised, 5 steps): 19 s on 16 vCPUs (Intel Xeon).", "PBEsol+U single point with band energies, 3 runs (20 atoms, 81 k-points, spin-polarised): from 25 s (bands at 15 k-points) to 73 s (bands at 57 k-points) on 16 vCPUs (Intel Xeon), summing to 2.3 min.", "PBEsol+U DFPT Γ-point phonons, permittivity and Born charges with their ground state (20 atoms, 36 k-points, further k-points of its own for the field's response, spin-polarised): 3.2 min on 16 vCPUs (Intel Xeon).", "Together these used 18 vCPU-hours."]}}